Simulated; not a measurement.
{"formula": "CdSiP2", "space_group": "I-42d", "property": "point defect", "of": {"defect": "Si on P's site"}, "method": {"name": "HSE06 supercell at one k-point, with the atoms relaxed from where r²SCAN left them after a search in PBEsol, and corrected for its size, with r²SCAN's changes of energy in a larger supercell of 96 atoms", "program": "VASP 6.6.1, with our DFT code for the band gap and the permittivities, and pydefect 0.10.1 for the correction", "known_error": "This sort of defect wasn't checked systematically, but donors' levels deeper than 0.1 eV were 0.3 eV from measured ones on average, and anion vacancies' 0.5 eV; those tests had no larger supercell and no relaxation in the hybrid."}, "notes": ["Charges from +3 to −1 were calculated, in a supercell of 48 atoms whose images lie 10.4 Å apart. There, at one mean-value k-point, away from Γ, VASP relaxed 29 defect structures with PBEsol, and then, with r²SCAN, the best at each charge that the defect held. A relaxation stops, often at its first step in the second functional, once it is predicted to gain under 4 meV more in the first or 8 meV in the second, and that gain is counted. One that runs out of steps may have up to 50 meV left. The size correction (after Kumagai and Oba) uses a static permittivity of 11.8 to 12.3 by axis.", "Only the nearest neighbours are listed, so longer bonds may be left out.", "The remaining notes are on the crystal's structure and ground state.", "The gap in r²SCAN is typically 20 to 30% too narrow, by our tests."], "values": {"host_band_gap_eV": 2.01, "stable_charges": [1, 0, -1], "transition_levels": [{"charges": "+1/0", "above_valence_band_eV": 0.31, "below_conduction_band_eV": 1.7}, {"charges": "0/-1", "above_valence_band_eV": 0.8, "below_conduction_band_eV": 1.21}], "capture_of_a_carrier": {"charge_before": 0, "captures": "electron", "zero_phonon_line_eV": 1.21, "relaxation_energy_eV": 0.24, "mean_phonon_energy_meV": 35, "huang_rhys_factor": 6.8, "classical_barrier_to_nonradiative_capture_eV": 1.01, "emission_peak_if_radiative_eV": 0.98, "emission_width_at_300_K_eV": 0.28}}, "structure": {"cell": {"a": 5.694, "c": 10.482}, "sites": [["Cd", "4a", 0, 0, 0], ["Si", "4b", 0, 0, 0.5], ["P", "8d", 0.2962, 0.25, 0.125]], "relaxed_in": "r²SCAN", "starting_structure": "a calculated one from the Open Quantum Materials Database"}, "ground_state": {"method": "r²SCAN", "program": "our DFT code", "energy_above_hull_meV_per_atom": 0, "magnetic_order": "none"}, "notes_on_the_results": {"notes": ["VASP then relaxed the perfect cell and six of the defect's structures in HSE06, on the same lattice. The perfect cell's atoms moved by up to 0.01 Å, which gained 0.00 eV, and the defect's structures were given the same moves beforehand. The valence-band top is the perfect cell's highest level, moved by r²SCAN's step from its k-point to the true top, and the gap of 2.0 eV is HSE06's by our DFT code.", "With r²SCAN, VASP also relaxed the states that are stable or nearly so in a larger supercell, of 96 atoms whose images lie 13.2 Å apart, and corrected them likewise. That changed their energies by +0.09 eV at +1, −0.01 eV at 0 and −0.03 eV at −1. HSE06 wasn't run in that cell, and its energies at those charges are given the same changes.", "As the Fermi level rises through the gap, the defect's charge goes from +1 to 0, then −1. (+1/0) lies 0.31 eV above the valence-band top and 1.70 eV below the conduction-band bottom. (0/−1) lies 0.80 eV above the valence-band top and 1.21 eV below the conduction-band bottom.", "Counting from the valence-band top, the study from r²SCAN's energies, in the same gap, has (+1/0) at 0.20 eV; (0/−1) at 0.82 eV.", "At a charge of −1, it has 2 Si at 2.29 Å and 2 Cd at 2.51 Å, where P had 2 Si at 2.26 Å and 2 Cd at 2.57 Å. At a charge of 0, with one unpaired electron and 41% of the atoms' spin on one Si, it has 2 Si at 2.32 Å and 2 Cd at 2.62 Å, where P had 2 Si at 2.26 Å and 2 Cd at 2.57 Å. At a charge of +1, it has 2 Si at 2.30 to 2.36 Å, 1 P at 2.39 Å and 1 Cd at 2.56 Å, where P had 2 Si at 2.26 Å and 2 Cd at 2.57 Å (of which 1 Cd is now 3.19 Å away), and lies 0.6 Å off the site, and one P atom has moved 0.8 Å towards the defect's site.", "The defect's own relaxation in HSE06 gained 0.02 eV at +3, 0.04 eV at +2, 0.01 eV at +1, 0.01 eV at 0 and 0.00 eV at −1.", "At a charge of 0 the defect can capture an electron from the conduction-band bottom, which frees 1.21 eV. The atoms then move, by 1.9 amu^½ Å in mass-weighted distance, and give 0.24 eV to phonons, so the emission peaks at 0.98 eV. Of that relaxation, 0.05 eV is the correction for the cell's size, mostly for the ions' polarisation beyond it. The motion and its forces are only those within the cell. By the forces that set off that motion, the phonons' mean energy is 35 meV, and so the Huang–Rhys factor is 6.8. That makes the band 0.21 eV wide at half its height in the cold, and 0.28 eV at 300 K. The two states' parabolas cross 1.0 eV up, which is the classical barrier to capture without light. Any error in HSE06's gap passes into these energies. Stiff modes rule the phonons' mean energy, so the Huang–Rhys factor is a lower bound. In our one test, HSE06 put the emission of C in GaN 0.6 eV too low."]}, "run_times": {"this_property": ["Our DFT code, r²SCAN single point (8 atoms, 75 k-points): 7 s on 4 vCPUs (AMD EPYC).", "Our DFT code, HSE06 single point with band energies (8 atoms, 75 k-points, bands at 3 k-points): 36 s on 16 vCPUs (AMD EPYC).", "Our DFT code, r²SCAN single point with band energies (8 atoms, 5×5×5 k-mesh, bands at 4 k-points): 8 s on 4 vCPUs (AMD EPYC).", "Our DFT code, r²SCAN DFPT Γ-point phonons, permittivity and Born charges with their ground state (8 atoms, 5×5×5 k-mesh, further k-points of its own for the field's response): 20 s on 16 vCPUs (AMD EPYC).", "pydefect, finite-size charge corrections, 44 runs: 2 to 3 s each on 4 vCPUs, summing to 95 s.", "Its runs, timed or not, include those on the perfect crystal, and the semilocal search for the defect's structures."]}}